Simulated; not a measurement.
{"formula": "ZrVPd6", "space_group": "P4/mmm", "property": "magnetic ground state among collinear orders", "method": {"name": "r²SCAN", "program": "dft", "known_error": "On metals of V to Ni other than oxides and halides in our tests, it told rightly whether a magnet has a net moment or is an antiferromagnet in 82 of 96, made strong magnets' net moments 14% too large on average, and gave moments to 13 of 22 that have no magnetic order. Its competing phases and elements may have used any of our builds. Put on one zero, their energies agreed within 0.13 meV per atom in nine of ten, but about one magnetic run in fifty ended in another state."}, "notes": ["The moments are spins alone, and a site's is that within a sphere whose radius is about 0.4 of its atom's shortest bond.", "A label such as Pd2 counts that element's sites, in the structure's order.", "The polarisation is averaged over about 0.1 eV.", "Moments that are too large can reverse the polarisation's sign, as they do in iron.", "In our tests r²SCAN made most magnetic metals' net moments too large, a few by over half. A weak moment can be several times too large, and even a large one may not be real."], "caution": "Some of these results are doubtful; see the notes after them.", "values": {"magnetic_order": "ferromagnetic", "kind_of_order_is_decided_in_this_method": true, "net_moment_μB_per_formula_unit": 1.66, "magnetisation_T": 0.16, "site_moments_μB": {"Zr": -0.03, "V": 1.81, "Pd2": -0.05, "Pd3": -0.03}, "spin_polarisation_at_fermi_level_percent": 57, "list_of_orders": [{"order": "parallel spins", "energy_meV_per_magnetic_atom": 0}, {"order": "spins opposed in none of the V–V pairs at 3.95 Å and half at 7.86 Å", "energy_meV_per_magnetic_atom": 9.1}, {"order": "spins opposed in none of the V–V pairs at 3.95 Å and all at 7.86 Å", "energy_meV_per_magnetic_atom": 16.7}, {"order": "spins opposed in all of the V–V pairs at 3.95 Å and all at 7.86 Å", "energy_meV_per_magnetic_atom": 26}]}, "structure": {"cell": {"a": 3.951, "c": 7.864}, "sites": [["Zr", "1a", 0, 0, 0], ["V", "1b", 0, 0, 0.5], ["Pd", "1c", 0.5, 0.5, 0], ["Pd", "1d", 0.5, 0.5, 0.5], ["Pd", "4i", 0, 0.5, 0.2555]], "relaxed_in": "r²SCAN", "starting_structure": "a calculated one from the Alexandria database"}, "ground_state": {"method": "r²SCAN", "program": "dft", "energy_above_hull_meV_per_atom": 6}, "notes_on_the_results": {"notes": ["By their coarse meshes of k-points, the list's energies can be several meV off.", "This is the lowest state found from eight collinear starts. The list's distances and energies, per V, are from rougher runs with fewer k-points, on the structure relaxed from parallel spins. With the two compared states relaxed and with the full k-points, the best other state of short period (spins opposed in none of the pairs at 3.95 Å and all at 7.86 Å) lies 16.3 meV per V higher. An order that turns over less often, as with two layers up and two down, or unevenly, as with one spin in four, lies closer to parallel spins, at +7.5 meV per V with the full k-points, but isn't counted as the best other state. The list leaves out further states, from +42 up."]}}